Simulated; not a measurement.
{"formula": "Mn2Sb", "space_group": "P4/nmm", "property": "plasma frequency and Fermi velocity", "method": {"name": "r²SCAN", "program": "The DFT code and BoltzTraP2 26.3.1", "known_error": "In our tests on 28 metals, its plasma frequencies missed the measured ones by 13% in the median and were mostly too high, most of all in the magnets Fe and FeSn, at 1.7 and 2.6 times the measured."}, "notes": ["BoltzTraP2 interpolated the bands from 168 irreducible k-points. The sums over the Fermi surface are at 300 K, without spin–orbit coupling. The plasma frequency is Drude's, unscreened. All electrons are taken to have one mean free path λ, which isn't calculated. Correlations that make electrons heavier are left out.", "These are the figures of the magnetic order that is given, and can change much with that order.", "The remaining notes are on the crystal's structure and ground state.", "r²SCAN can give a metal moments that are too large, or that the real one lacks, and can choose the wrong order.", "r²SCAN's large moments on Mn made several metals' volumes over 5% too large in our tests."], "caution": "The crystal's structure or ground state is in some doubt; see the notes after the results.", "structure": {"origin_choice": 2, "cell": {"a": 4.168, "c": 6.507}, "sites": [["Mn", "2a", 0.75, 0.25, 0], ["Mn", "2c", 0.25, 0.25, 0.2885], ["Sb", "2c", 0.25, 0.25, 0.7203]], "relaxed_in": "r²SCAN", "starting_structure": "a measured one from the Crystallography Open Database"}, "values": {"plasma_frequency_eV": 2.88, "rms_fermi_velocity_1e5_m_per_s": 3.32, "resistivity_times_mean_free_path_1e-16_ohm_m2": 21.6, "lowest_plasma_frequency_eV": 2.59, "highest_plasma_frequency_eV": 3.02, "resistivity_times_mean_free_path_along_best_axis_1e-16_ohm_m2": 20.4, "resistivity_times_mean_free_path_along_worst_axis_1e-16_ohm_m2": 24.3, "spin_polarisation_of_current_percent": 34}, "ground_state": {"method": "r²SCAN", "program": "dft", "energy_above_hull_meV_per_atom": 0, "magnetic_order": "ferrimagnetic", "kind_of_order_is_decided_in_this_method": false}, "notes_on_the_results": {"notes": ["The plasma frequency is 3.02 eV in the ab plane and 2.59 along c, with a root mean square of 2.88.", "The resistivity times λ is 20.4 × 10⁻¹⁶ Ω m² in the ab plane and 24.3 along c, with a harmonic mean of 21.6.", "The mean plasma frequency is 2.36 eV for the majority spin and 1.66 eV for the minority spin, which add in squares. In these sums the two spins have 0.42 and 0.13 states per eV and atom, with root-mean-square velocities of 3.10 and 3.97 × 10⁵ m/s. With one relaxation time, the current's spin polarisation is 34%, in favour of the majority spin.", "The remaining notes are on the crystal's structure and ground state.", "Learned potentials relaxed some other structures of this formula and put them higher, and DFT didn't calculate them, so one may still be lower.", "The magnetic order is undecided, since the lowest states are too close to rank with confidence."]}, "run_times": {"this_property": ["r²SCAN single point with band energies (6 atoms, 784 k-points, bands at 75 k-points, spin-polarised): 55 s on 4 vCPUs (AMD EPYC).", "r²SCAN single point with band energies, 2 runs (6 atoms, 784 k-points, spin-polarised): 17 s (bands at 168 k-points) and 24 s (bands at 320 k-points) on 16 vCPUs (AMD EPYC).", "BoltzTraP2, band interpolation and Boltzmann transport, 2 runs (6 atoms, 9 bands): 8 s (75 irreducible k-points) and 8 s (168 irreducible k-points) on 4 vCPUs (Intel Xeon).", "Together these used 16 vCPU-minutes."]}}